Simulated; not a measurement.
{"formula": "HfZrSi2O8", "space_group": "I-4m2", "property": "lattice thermal conductivity", "of": {"temperature_K": 600}, "method": {"name": "the phonons' Boltzmann equation with three-phonon, four-phonon and isotope scattering, and wave-like tunnelling between branches, on forces from r²SCAN", "program": "The DFT code, phono3py 4.13 and FourPhonon 1.3, with our own scripts for the force constants", "known_error": "In our test of r²SCAN near 300 K on 44 crystals that are bonded in three dimensions, it lay typically 13% above single crystals' measured values and 50% above polycrystals', and one in ten was off by a factor of 2."}, "notes": ["Hf and Zr are ordered here on sites with like surroundings, over which a real sample may mix them at random. The conductivity is the ordered model's. Scattering by disorder is left out, so the disordered alloy's may be several times lower, above all where it mixes unlike masses.", "The conductivity is a mean over directions, for the perfect lattice as it is at 0 K, whether or not that survives to this temperature.", "The force constants were fitted to the forces in 118 randomly displaced supercells, with Born charges found by perturbation theory with r²SCAN.", "The strongest bonds set the cubic forces' share, which says little of a loosely held atom.", "The carriers' medians are weighted by the heat that each mode carries, and that of the free path needn't be the product of the other two. These medians follow whichever modes still carry the heat, so more scattering can raise them.", "Branches are counted from the lowest at each wavevector.", "The phonons' mesh has 686 wavevectors, and a listed mode's share of the heat is that of all its equivalent wavevectors together. The modes nearest Γ also stand for the longer waves that the mesh misses, so their shares, and those of the lowest frequencies, depend on the mesh.", "Tunnelling between branches is in the conductivity, and is left out of the shares of the heat and of the medians.", "An element's sites are numbered in the order in which the structure lists them.", "Wavevectors q are in the reciprocal axes of the conventional cell.", "The values leave out spin–orbit coupling.", "The remaining notes are on the crystal's structure and ground state.", "The gap in r²SCAN is typically 20 to 30% too narrow, by our tests."], "structure": {"cell": {"a": 6.603, "c": 5.98}, "sites": [["Hf", "2a", 0, 0, 0], ["Zr", "2c", 0, 0.5, 0.25], ["Si", "2b", 0, 0, 0.5], ["Si", "2d", 0, 0.5, 0.75], ["O", "8i", 0.1836, 0, 0.6804], ["O", "8i", 0.315, 0, 0.0712]], "relaxed_in": "r²SCAN", "starting_structure": "a calculated one from the Alexandria database"}, "values": {"conductivity_W_per_m_K": 8.2, "conductivity_by_axis_W_per_m_K": {"a": 8.0, "b": 8.0, "c": 8.7}, "isotopically_pure_conductivity_W_per_m_K": 8.3, "conductivity_in_100_nm_grains_W_per_m_K": 6.0, "conductivity_by_axis_within_one_100_nm_grain_W_per_m_K": {"a": 5.8, "b": 5.8, "c": 6.4}, "frequency_below_which_heat_is_carried_in_100_nm_grains_cm-1": {"50%": 105, "90%": 444}, "percent_of_heat_by_the_lowest_three_branches_in_100_nm_grains": 68, "lattice_thermal_diffusivity_mm2_per_s": 2.5, "isochoric_heat_capacity_MJ_per_m3_K": 3.34, "heat_carriers": {"median_free_path_nm": 28, "median_speed_km_per_s": 3.8, "median_lifetime_ps": 6.8, "percent_of_heat_capacity_that_carries_half_the_heat": 0.95}, "frequency_below_which_heat_is_carried_cm-1": {"50%": 89, "90%": 334}, "percent_of_heat_by_frequency_cm-1": {"0 to 100": 59, "100 to 200": 22, "200 to 300": 9, "300 to 400": 3, "400 to 500": 2, "500 to 600": 1, "over 600": 4}, "percent_of_heat_by_branch": {"1": 35, "2": 23, "3": 20, "4": 1, "5": 1, "6": 2, "7 to 36": 19}, "modes_that_carry_the_most_heat": [{"branch": 1, "at": "q = (1/7, 0, 0)", "equivalent_wavevectors": 4, "frequency_cm-1": 21, "speed_km_per_s": 2.9, "lifetime_ps": 140, "percent_of_heat": 4.8}, {"branch": 3, "at": "q = (1/7, 0, 0)", "equivalent_wavevectors": 4, "frequency_cm-1": 61, "speed_km_per_s": 8.1, "lifetime_ps": 13, "percent_of_heat": 3.5}, {"branch": 1, "at": "q = (1/7, 0, 1/7)", "equivalent_wavevectors": 8, "frequency_cm-1": 41, "speed_km_per_s": 3.9, "lifetime_ps": 28, "percent_of_heat": 3.3}, {"branch": 3, "at": "q = (1/7, 0, 1/7)", "equivalent_wavevectors": 8, "frequency_cm-1": 89, "speed_km_per_s": 7.7, "lifetime_ps": 7.1, "percent_of_heat": 3.2}, {"branch": 2, "at": "q = (1/7, 0, 0)", "equivalent_wavevectors": 4, "frequency_cm-1": 32, "speed_km_per_s": 4.4, "lifetime_ps": 34, "percent_of_heat": 2.8}, {"branch": 2, "at": "q = (1/7, 0, 1/7)", "equivalent_wavevectors": 8, "frequency_cm-1": 55, "speed_km_per_s": 4.9, "lifetime_ps": 13, "percent_of_heat": 2.4}, {"branch": 3, "at": "q = (1/7, 1/7, 0)", "equivalent_wavevectors": 4, "frequency_cm-1": 72, "speed_km_per_s": 6.7, "lifetime_ps": 14, "percent_of_heat": 2.3}, {"branch": 3, "at": "q = (0, 0, 1/7)", "equivalent_wavevectors": 2, "frequency_cm-1": 72, "speed_km_per_s": 8.6, "lifetime_ps": 13, "percent_of_heat": 2.3}], "heat_capacity_weighted_anharmonic_linewidth_percent_of_frequency": 2.1, "cubic_forces_at_classical_thermal_displacements_percent_of_harmonic": 17, "four_phonon_percent_of_heat_carrying_phonons_scattering": 7, "tunnelling_percent_of_conductivity": 7}, "ground_state": {"method": "r²SCAN", "program": "dft", "energy_above_hull_meV_per_atom": 0, "magnetic_order": "none"}, "notes_on_the_results": {"notes": ["The conductivity would be 8% higher without four-phonon scattering, and 1% higher in the relaxation-time approximation.", "Our own correction for the longest sound waves, which phono3py's mesh samples poorly, gives 12% of the conductivity.", "The grains' walls are taken to scatter every phonon. The conductivity in grains includes 0.56 W/(m K) of tunnelling, which was calculated again with the walls' scattering added to the modes' widths. The values by axis within one grain include tunnelling.", "Tunnelling isn't calculated again for the mean values without four-phonon scattering and with one isotope of each element, but is held at 0.56 W/(m K).", "By the fitted force constants, the lowest optical mode at Γ is 141 cm⁻¹, moving the atoms mostly perpendicular to c, with 100% of its kinetic energy on O (52% on O1 and 48% on O2); and the lowest mode of the waves that double the cell, at the zone-boundary point q = (0, 0, 1), is 90 cm⁻¹, moving the atoms mostly perpendicular to c, with 55% of its kinetic energy on Hf, 20% on Zr and 15% on O. A mode can be low because its atoms are heavy, so these shares needn't show which atom is held most loosely.", "A separate calculation of its harmonic spectrum, by frozen waves, found no imaginary mode at its own wavevectors."]}, "run_times": {"this_property": ["Drawing of randomly displaced supercells: 2 s on 4 vCPUs (AMD EPYC).", "r²SCAN single point, 48 runs: from 6 s (60 atoms, 2×2×2 k-mesh) to 12 s (60 atoms, 12 k-points) on 16 vCPUs (AMD EPYC), summing to 7.2 min.", "r²SCAN single point, 74 runs: from 13 s (48 atoms, 4 k-points) to 39 s (60 atoms, 6 k-points) on 4 vCPUs, summing to 26 min.", "r²SCAN DFPT permittivity and Born charges with their ground state (12 atoms, 4×4×4 k-mesh, further k-points of its own for the field's response): 15 s on 4 vCPUs (AMD EPYC).", "phono3py and FourPhonon, phonon Boltzmann transport with three-phonon scattering and randomly sampled four-phonon processes, after a fit of force constants to given forces (12 atoms, 686 three-phonon q-points): 3.1 min on 16 vCPUs (Intel Xeon).", "Together these used 4.5 vCPU-hours."]}}